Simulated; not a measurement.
{"formula": "La2Ni4CuGe3", "space_group": "P-4m2", "property": "Bader charges", "method": {"name": "r²SCAN, with Bader's analysis of the density", "program": "our DFT code", "known_error": "In our tests on over 100 crystals, our DFT code's and VASP's mean charges of an element differed by 0.01 e in the median, and by about 0.3 e at most, in perchlorates, where our DFT code's match a calculation with all the electrons."}, "notes": ["Sites are numbered by element in the order of the structure's list, and are given only where an element's atoms differ by 0.05 e or more.", "A Bader charge is not an oxidation state: in a salt it's usually smaller, and in an alloy it also counts how the atoms share the space.", "Our own script averages the atoms' charges, and gives any maximum of the density on a bond between two like atoms of a non-metal or metalloid to those atoms.", "Electrons between the atoms, as in an electride, count as an atom's unless the density has a maximum there."], "structure": {"cell": {"a": 4.185, "c": 9.608}, "sites": [["La", "2g", 0, 0.5, 0.2534], ["Ni", "1a", 0, 0, 0], ["Ni", "1b", 0.5, 0.5, 0], ["Ni", "2g", 0, 0.5, 0.6251], ["Cu", "1c", 0.5, 0.5, 0.5], ["Ge", "1d", 0, 0, 0.5], ["Ge", "2g", 0, 0.5, 0.8753]], "relaxed_in": "r²SCAN", "starting_structure": "a calculated one from the Alexandria database"}, "values": {"mean_charges_e": {"La": 1.55, "Ni": -0.4, "Cu": -0.19, "Ge": -0.43}, "charges_of_unlike_sites_e": {"Ni1": -0.31, "Ni2": -0.32, "Ni3": -0.48}, "mean_basin_volumes_Å3": {"La": 20.4, "Ni": 14.7, "Cu": 14.3, "Ge": 18.1}}, "ground_state": {"method": "r²SCAN", "program": "our DFT code", "energy_above_hull_meV_per_atom": 3, "magnetic_order": "none"}, "run_times": {"this_property": ["Our DFT code, r²SCAN single point with Bader charges (10 atoms, 576 k-points): 71 s on 4 vCPUs (AMD EPYC)."]}}